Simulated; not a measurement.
{"formula": "KAgF3", "space_group": "Pnma", "property": "a calculation that gave no result", "of": {"calculation": "a fit to the energies of spin orders", "settings": {"transition": "Néel"}}, "method": {"name": "a fit to the energies of spin orders, for the crystal as relaxed in r²SCAN", "program": "The DFT code for the ground state"}, "notes": ["The remaining notes are on the crystal's structure and ground state.", "r²SCAN can choose the wrong magnetic order, or give one to a crystal that really has none."], "caution": "The crystal's structure or ground state is in some doubt; see the notes after the results.", "structure": {"cell": {"a": 6.212, "b": 8.339, "c": 6.179}, "sites": [["K", "4c", 0.0402, 0.25, 0.4916], ["Ag", "4a", 0, 0, 0], ["F", "4c", 0.4783, 0.25, 0.5699], ["F", "8d", 0.2292, 0.5385, 0.6917]], "relaxed_in": "r²SCAN", "starting_structure": "a calculated one from the Materials Project"}, "ground_state": {"method": "r²SCAN", "program": "dft", "energy_above_hull_meV_per_atom": 0, "magnetic_order": "antiferromagnetic"}, "notes_on_the_results": {"notes": ["The calculation in r²SCAN gave no ordering temperature. The couplings were to be fitted to the energies of collinear orders. 15 runs were made, in cells of up to 40 atoms, of which 9 are left out, for moments that changed their sizes or directions. The k-meshes have 32 to 72 points. That leaves too few to fix the couplings, so there are no values. Spins that turn over or change size with their order don't follow a Heisenberg model.", "The remaining notes are on the crystal's structure and ground state.", "Against the structure on which the magnetic orders were first compared, the lowest one's relaxation strains the crystal by up to 2.6% and shifts atoms by up to 0.14 Å.", "Without a U, the gap in r²SCAN of a compound with moments on an open d shell can be several times too narrow."]}, "run_times": {"this_calculation": ["r²SCAN single point, 24 runs (spin-polarised): from 9 s (20 atoms, 72 k-points) to 35 s (40 atoms, 36 k-points) on 16 vCPUs (AMD EPYC), summing to 8.9 min."]}}